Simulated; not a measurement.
{"formula": "Co1.5Cu0.5MnSn", "space_group": "Fm-3m", "property": "random alloy", "of": {"alloy": "(Co1-xCux)2MnSn", "x": 0.25}, "method": {"name": "r²SCAN on a special quasirandom cell of 64 atoms, at 0 K and without the entropy of mixing", "program": "The DFT code, and icet 4.0 for the arrangement", "known_error": "We have no test on such alloys, and in our tests on eight alloys of two metals, the mixing energy missed the measured or fitted one by 17 meV per atom on average, and by 48 in Cu–Au."}, "notes": ["In our tests on metals, r²SCAN made strong magnets' moments 14% too large on average, and gave moments to many that have no magnetic order, which can also shift a mixing energy.", "The distances are means over each shared site's 8 nearest atoms.", "r²SCAN puts the magnetic metals Cr, Fe and Co too low in energy beside many of their compounds, so one that has been made can seem unstable, most of all where that element is among its competing phases. In our tests, the formation energies of CoSb, Co₂P, Zr₂Co, HfCo₂, FeGe, FeSi and Cr₃Si lay about 0.1 to 0.2 eV per atom above measured ones, but those of Pt's alloys with Cr or Fe (CrPt₃, FePt, FePt₃ and Fe₃Pt) lay about as far below. r²SCAN puts grey tin, the reference for Sn, about 0.1 eV per atom too far below white tin, the metal (against the real difference in Mehl et al., arXiv:2010.07168). So a metal's formation energy can be about 0.1 eV too high for each Sn atom, as our fit to measured intermetallics also finds, with a wide scatter. That changes its energy above the hull only where elemental Sn is a competing phase."], "values": {"mixing_energy_meV_per_atom": -5.4, "interaction_parameter_eV_per_shared_site": -0.057, "formation_energy_eV_per_atom": -0.103, "net_spin_moment_μB_per_atom": 1.37, "mean_sizes_of_spin_moments_in_atomic_spheres_μB": {"Co": 1.34, "Mn": 3.6}, "density_g_per_cm3": 8.88, "volume_Å3_per_atom": 13.74, "volume_above_vegards_law_percent": 1.1, "mean_nearest_neighbour_distances_Å": {"Co–Mn": 2.6, "Co–Sn": 2.61, "Cu–Mn": 2.65, "Cu–Sn": 2.64}}, "structure": {"cell": {"a": 6.036}, "sites": [[{"Co": 0.75, "Cu": 0.25}, "8c", 0.25, 0.25, 0.25], ["Mn", "4a", 0, 0, 0], ["Sn", "4b", 0.5, 0.5, 0.5]], "relaxed_in": "r²SCAN", "starting_structure": "one between the relaxed Co2MnSn and Cu2MnSn, both begun in the structure of Co2MnSn, which is a measured one from the Crystallography Open Database"}, "ground_state": {"method": "r²SCAN", "program": "dft", "energy_above_hull_meV_per_atom": 13}, "notes_on_the_results": {"notes": ["By a learned potential, Cu2MnSn would distort in this structure and gain 16 meV per atom. Its energy and volume leave that out, while the alloy's cell was free to distort, so the mixing energy may be too low, and the departure from Vegard's law may be the distortion's.", "Among measured and predicted phases the hull is of Co2MnSn (Fm-3m), Mn2Co (I4/mmm), Cu and Sn, and lies 18 meV per atom below the end members in this structure, from which the mixing energy is taken.", "The mixing energy takes the end members on the cell's own k-points, and would be −5.5 meV per atom with them on their usual meshes. In our tests on small cells of metals, the k-points left errors of up to 4 meV per atom in the mixing energy.", "The cell's spins were started in the ferromagnetic order that was found for Co2MnSn, but any on Cu as they lie in Cu2MnSn. No other start was tried, so a lower state may exist, and a real alloy's spins may be disordered. The mixing energy is taken from each end member's own lowest state, which for Cu2MnSn is ferromagnetic.", "The structure is the supercell's average, in Co2MnSn's symmetry, and the atoms lie up to 0.11 Å from its sites. A learned potential took the relaxation's first steps, and DFT finished it.", "The formation energy is relative to ferromagnetic fcc Co (lower in r²SCAN than its usual form), fcc Cu, antiferromagnetic δ-Mn (lower in r²SCAN than its usual form) and grey Sn."]}, "run_times": {"this_property": ["r²SCAN single point, 10 runs (spin-polarised): from 4 s (4 atoms, 6×6×6 k-mesh) to 51 s (8 atoms, 864 k-points) on 4 vCPUs, summing to 3.0 min.", "r²SCAN relaxation, 4 runs (spin-polarised): from 6 s (4 atoms, 9×9×9 k-mesh, 4 steps) to 2.0 min (8 atoms, 392 k-points, 9 steps) on 4 vCPUs, summing to 2.9 min.", "r²SCAN relaxation (16 atoms, 200 k-points, spin-polarised, 5 steps): 18 s on 16 vCPUs (AMD EPYC).", "r²SCAN single point, 2 runs (spin-polarised, light settings): 29 s (4 atoms, 1,024 k-points) and 2.6 min (8 atoms, 512 k-points) on 4 vCPUs (Intel Xeon).", "r²SCAN single point with band energies (4 atoms, 16×16×16 k-mesh, bands at 145 k-points, spin-polarised): 16 s on 4 vCPUs (Intel Xeon 6975P-C).", "r²SCAN single point with density of states (4 atoms, 14×14×14 k-mesh, spin-polarised): 5 s on 16 vCPUs (AMD EPYC).", "r²SCAN+SOC single point with density of states (4 atoms, 14×14×14 k-mesh): 2.7 min on 4 vCPUs (AMD EPYC 9R45).", "The learned potential PET-OMat, first guess at the structure, which DFT may not use (4 atoms): 9 s on 4 vCPUs (Intel Xeon).", "r²SCAN single point, 7 runs (spin-polarised): from 3 s (4 atoms, 1,024 k-points, light settings) to 16 s (8 atoms, 720 k-points) on 4 vCPUs, summing to 71 s.", "r²SCAN single point, 5 runs (spin-polarised): from 13 s (16 atoms, 256 k-points, light settings) to 11 min (64 atoms, 5×5×5 k-mesh) on 16 vCPUs (AMD EPYC), summing to 12 min.", "r²SCAN relaxation (4 atoms, 9×9×9 k-mesh, spin-polarised, 5 steps): 10 s on 4 vCPUs (Intel Xeon).", "r²SCAN relaxation, 7 runs (spin-polarised): from 7 s (4 atoms, 15×15×15 k-mesh, 4 steps) to 8.9 min (64 atoms, 48 k-points, 5 steps) on 16 vCPUs (AMD EPYC), summing to 11 min.", "r²SCAN single point with band energies (4 atoms, 15×15×15 k-mesh, bands at 132 k-points, spin-polarised): 25 s on 4 vCPUs (Intel Xeon).", "The learned potential PET-OMat, relaxations of the shaken end members, with the choice of their supercell (64 atoms): 46 s on 4 vCPUs (Intel Xeon).", "icet and the learned potential PET-OMat, search for a special quasirandom structure, and its relaxation to start DFT from (64 atoms): 20 s on 4 vCPUs (Intel Xeon).", "Together these used 7.3 vCPU-hours.", "Of these, the runs added for a random alloy's supercell (methods run: r²SCAN, a learned potential) used 7.1 vCPU-hours.", "A calculation may also rest on runs that weren't added for it.", "Its runs, timed or not, include those on its pure end members."]}}